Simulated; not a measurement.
{"formula": "Ca8PtZn2", "space_group": "Cm", "property": "orbital make-up of the electronic states", "method": {"name": "r²SCAN, with Löwdin's projections of the states", "program": "our DFT code", "known_error": "In our tests on 61 crystals, our DFT code and VASP agreed within 0.05 eV on a centre and 1 point on a share nine times in ten, but another choice of orbitals often changes a share by 10 to 60% of itself, and typically moves a centre by 0.1 eV, or by 0.3 for an early metal's d and 0.7 for a metal's p."}, "notes": ["Our DFT code projects the states on free atoms' orbitals, made orthogonal by Löwdin's method, and our own script averages over energy, so counts and shares are approximate.", "A shell's centre is the mean energy of the middle 80% of its filled states, over all its element's atoms, and its marks are the means around their 10% and 90% points. Its count includes its share of the bonds, so a formally empty shell has one too.", "In our tests against measurement (in arXiv:1505.05245 and arXiv:2007.11150), r²SCAN put the d states of Zn and Cd 1.6 to 3.2 eV too high.", "Energies are from the Fermi level, and states are counted down to −12 eV, or −17 for Zn 3d. A shell may have gaps between its marks, so its centre is a mean and needn't be a level. Weight in a distant band can pull a mark far out, and the centre too.", "Densities of states are of both spins, and are converged to about 5%, except beside narrow peaks and in dips. Those at the Fermi level are averaged over about 0.1 eV, so beside a steep edge they take in its tail.", "The empty d shell of Ca is projected on for the shares, and not for the counts.", "The d shell of Ca is wide enough to take in part of the neighbours' states, so its weight at the Fermi level can be too high.", "These states are calculated without spin–orbit coupling, which would split Pt 5d."], "caution": "Some of these results are doubtful; see the notes after them.", "structure": {"cell": {"a": 8.73, "b": 14.018, "c": 6.614, "beta": 116.66}, "sites": [["Ca", "2a", 0, 0, 0], ["Ca", "2a", 0.3228, 0, 0.6134], ["Ca", "4b", 0.1469, 0.3139, 0.7863], ["Ca", "4b", 0.3843, 0.3753, 0.4085], ["Ca", "4b", 0.4378, 0.1292, 0.1551], ["Pt", "2a", 0.6571, 0, 0.0256], ["Zn", "4b", 0.1875, 0.1909, 0.3414]], "relaxed_in": "r²SCAN", "starting_structure": "a calculated one from the Alexandria database"}, "values": {"filled_shells": {"Pt 5d": {"electrons_per_atom": 9.5, "centre_eV": -3.24, "lower_mark_eV": -3.4, "upper_mark_eV": -3.1}, "Zn 3d": {"electrons_per_atom": 10.0, "centre_eV": -7.25, "lower_mark_eV": -7.3, "upper_mark_eV": -7.2}}, "states_at_the_fermi_level_per_eV_per_atom": 0.76, "mean_states_per_eV_per_atom_in_ranges_from_the_fermi_level": {"−1.5 to 0 eV": 0.53, "−0.3 to 0 eV": 0.69, "0 to 0.3 eV": 0.88, "0 to 1.5 eV": 1.02}, "shares_at_the_fermi_level_percent": {"Ca 3d": 57, "Pt 5d": 1, "the rest": 41}, "states_at_the_fermi_level_per_eV_per_atom_of_its_element": {"Ca 3d": 0.6, "Pt 5d": 0.091, "Zn 3d": 0.005}}, "ground_state": {"method": "r²SCAN", "program": "our DFT code", "energy_above_hull_meV_per_atom": 74, "magnetic_order": "none"}, "notes_on_the_results": {"notes": ["Within 1.5 eV of the Fermi level the density of states, per eV and atom and averaged over about 0.1 eV, is highest (1.28) at +1.25 eV. Within 1.5 eV of the Fermi level it is lowest (0.30) at −1.45 eV.", "The rest of the states lies in shells that aren't named, such as most elements' outer s, or in no orbital, as between the atoms. At the Fermi level it is so large that the named shells are a poor description. Most metals' empty p shells aren't projected on, so their neighbours' counts and shares take in part of that weight."]}, "run_times": {"this_property": ["Our DFT code, r²SCAN single point with density of states, 2 runs (11 atoms, 6×6×6 k-mesh, 12×12×12 k-mesh for the density of states): 1.9 to 5.8 min each on 16 vCPUs.", "Of these, the runs added for the analysis of the shells (methods run: r²SCAN) used 93 vCPU-minutes.", "Of these, the runs added for the analysis of the Fermi level (methods run: r²SCAN) used 30 vCPU-minutes.", "A calculation may also rest on runs that weren't added for it."]}}